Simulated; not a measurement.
{"formula": "Ba3AlO", "space_group": "Pm-3m", "property": "orbital make-up of the electronic states", "method": {"name": "r²SCAN+rVV10, with Löwdin's projections of the states", "program": "our DFT code", "known_error": "In our tests on 61 crystals, our DFT code and VASP agreed within 0.05 eV on a centre and 1 point on a share nine times in ten, but another choice of orbitals often changes a share by 10 to 60% of itself, and typically moves a centre by 0.1 eV, or by 0.3 for an early metal's d and 0.7 for a metal's p."}, "notes": ["Our DFT code projects the states on free atoms' orbitals, made orthogonal by Löwdin's method, and our own script averages over energy, so counts and shares are approximate.", "A shell's centre is the mean energy of the middle 80% of its filled states, over all its element's atoms, and its marks are the means around their 10% and 90% points. Its count includes its share of the bonds, so a formally empty shell has one too.", "What a shell has below the lowest energy that is counted, as in the 2s bands of N, O and F, is left out, so its count can be short.", "Energies are from the Fermi level, and states are counted down to −12 eV, or −17 for Ba 5p. A shell may have gaps between its marks, so its centre is a mean and needn't be a level. Weight in a distant band can pull a mark far out, and the centre too.", "Densities of states are of both spins, and are converged to about 5%, except beside narrow peaks and in dips. Those at the Fermi level are averaged over about 0.1 eV, so beside a steep edge they take in its tail.", "The rest of the states lies in shells that aren't named, such as most elements' outer s, or in no orbital, as between the atoms. Most metals' empty p shells aren't projected on, so their neighbours' counts and shares take in part of that weight.", "The empty d shell of Ba is projected on for the shares, and not for the counts.", "The d shell of Ba is wide enough to take in part of the neighbours' states, so its weight at the Fermi level can be too high.", "These states are calculated without spin–orbit coupling, which would split Ba 5p."], "caution": "The crystal's structure or ground state is in some doubt; see the notes after the results.", "structure": {"cell": {"a": 5.442}, "sites": [["Ba", "3c", 0, 0.5, 0.5], ["Al", "1a", 0, 0, 0], ["O", "1b", 0.5, 0.5, 0.5]], "relaxed_in": "r²SCAN+rVV10", "starting_structure": "a calculated one from the Alexandria database"}, "values": {"filled_shells": {"Ba 5p": {"electrons_per_atom": 5.9, "centre_eV": -13.92, "lower_mark_eV": -14.4, "upper_mark_eV": -13.5}, "Al 3p": {"electrons_per_atom": 3.2, "centre_eV": -0.58, "lower_mark_eV": -1.2, "upper_mark_eV": -0.1}, "O 2p": {"electrons_per_atom": 5.3, "centre_eV": -3.64, "lower_mark_eV": -4.2, "upper_mark_eV": -3.0}}, "states_at_the_fermi_level_per_eV_per_atom": 0.69, "mean_states_per_eV_per_atom_in_ranges_from_the_fermi_level": {"−1.5 to 0 eV": 0.65, "−0.3 to 0 eV": 0.9, "0 to 0.3 eV": 0.6, "0 to 1.5 eV": 0.48}, "shares_at_the_fermi_level_percent": {"Ba 5d": 49, "Al 3p": 44, "the rest": 7}, "states_at_the_fermi_level_per_eV_per_atom_of_its_element": {"Ba 5d": 0.56, "Al 3p": 1.52, "O 2p": 0.007}}, "ground_state": {"method": "r²SCAN+rVV10", "program": "our DFT code", "energy_above_hull_meV_per_atom": 17, "magnetic_order": "ferromagnetic"}, "notes_on_the_results": {"notes": ["Within 1.5 eV of the Fermi level the density of states, per eV and atom and averaged over about 0.1 eV, is highest (1.04) at −0.25 eV. It stays above half of that from −0.97 to +0.23 eV. Within 1.5 eV of the Fermi level it is lowest (0.13) at the lower end of that range.", "The remaining notes are on the crystal's structure and ground state.", "DFT often gives a metal weak moments that the real one lacks, so this one's may not be real."]}, "run_times": {"this_property": ["Our DFT code, r²SCAN+rVV10 single point with density of states, 4 runs (5 atoms, 12×12×12 k-mesh for the density of states, spin-polarised): from 13 s (7×7×7 k-mesh) to 24 s (10×10×10 k-mesh) on 16 vCPUs (AMD EPYC), summing to 74 s.", "Of these, the runs added for the analysis of the shells (methods run: r²SCAN+rVV10) used 9.6 vCPU-minutes.", "Of these, the runs added for the analysis of the Fermi level (methods run: r²SCAN+rVV10) used 10 vCPU-minutes.", "A calculation may also rest on runs that weren't added for it."]}}